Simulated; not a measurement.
{"formula": "Na2TmWO4(PO4)", "space_group": "Ibca", "property": "refractive index and optical absorption", "method": {"name": "r²SCAN by independent particles, moved to HSE06's gap, without excitons, local fields, phonons or spin–orbit coupling", "program": "our DFT code", "known_error": "We have no test with 4f electrons held in the core, and in our tests on 54 other crystals with direct gaps over 1.2 eV, it missed the refractive index measured below the gap by 3% on average."}, "notes": ["If p, d or f levels of W form a band edge, spin–orbit coupling mixes them, which can brighten a weak or forbidden transition, though not one that parity forbids, and can shrink the spread between polarisations. The 4f electrons of Tm are held in the core, so every transition from or to them is missing, and the real crystal can absorb light below these onsets.", "The onsets share the error of HSE06's gap. In our tests on 35 oxides of early transition metals to which it gave over 4 eV, HSE06's gap was always wider than the measured one, mostly an edge of absorption, by 1.0 eV on average.", "Coordinates of k are in the reciprocal axes of the conventional cell.", "The remaining notes are on the crystal's structure and ground state.", "Tm is calculated as trivalent, with its 4f electrons held in the core, so their moment and levels are left out. Its PAW file is pslibrary's, regenerated with an added f projector that was set by agreement with VASP.", "Tm's empty 4f level may really lie below the conduction band, and narrow the gap.", "The gap in r²SCAN is usually too narrow, unless a real 4f level lies inside it.", "The ground state's values with spin–orbit coupling are our DFT code's without it, plus the changes that VASP finds in r²SCAN, since our DFT code can't add it with our PAW files that hold 4f electrons in the core."], "caution": "Some of these results are doubtful; see the notes after them.", "values": {"refractive_index_at_long_wavelengths": 1.71, "electronic_permittivity": 2.91, "refractive_index_at_589_nm": 1.73, "refractive_index_at_589_nm_by_polarisation": {"along a": 1.71, "along b": 1.75, "along c": 1.72}, "birefringence_at_long_wavelengths": 0.039, "birefringence_at_589_nm": 0.041, "abbe_number": 49, "onset_of_direct_absorption_at_1_per_μm_eV": 6.52, "onset_above_band_gap_eV": 0.05, "onset_of_direct_absorption_at_10_per_μm_eV": 6.79, "direct_absorption_at_589_nm_per_μm": 0, "efficiency_of_an_ideal_solar_cell_0.5_μm_thick_by_direct_absorption_percent": 0.0}, "structure": {"cell": {"a": 6.782, "b": 11.97, "c": 17.979}, "sites": [["Na", "16f", 0.0056, 0.0569, 0.1542], ["Tm", "8d", 0.25, 0.3209, 0], ["W", "8e", 0, 0.25, 0.3238], ["P", "8d", 0.25, 0.0678, 0], ["O", "16f", 0.0408, 0.129, 0.7696], ["O", "16f", 0.073, 0.1484, 0.0065], ["O", "16f", 0.2142, 0.2269, 0.3802], ["O", "16f", 0.2409, 0.0088, 0.5682]], "relaxed_in": "r²SCAN", "starting_structure": "a calculated one from the Materials Project"}, "ground_state": {"method": "r²SCAN", "program": "our DFT code", "energy_above_hull_meV_per_atom": 22, "magnetic_order_without_4f_moments": "none"}, "notes_on_the_results": {"notes": ["Every transition is moved up by 1.12 eV, which makes the least direct gap 6.48 eV, as in HSE06. That is also its band gap.", "The transition across r²SCAN's least direct gap, at the zone-boundary point k = (0, 0, 1), is weak: its Kane energy 2|p|²/m is 0.15 eV, as a mean over polarisations (0.44 along a, 0.00 along b and 0.00 along c). That is summed over the 2 transitions within about 0.03 eV of the lowest. The first transition at that point whose mean Kane energy is 1 eV or more lies 0.41 eV higher.", "Some polarisation reaches 1 per μm at 6.50 eV, and at 6.62 eV all of them do, a spread of 0.11 eV. By axis, it is first reached at 6.50 eV along a, 6.62 eV along b and 6.52 eV along c.", "Up to 13 eV, the mean ε₂, smoothed by 0.1 eV, has peaks of 3.9 at 7.2 eV, 2.6 at 8.9 eV and 4.5 at 10.9 eV.", "Spin–orbit coupling, which is left out, narrows the least direct gap by an estimated 0.05 eV, and may move the onsets by as much."]}, "run_times": {"this_property": ["Our DFT code, HSE06 single point with band energies (52 atoms, 16 k-points, bands at 4 k-points): 4.6 min on 32 vCPUs (AMD EPYC).", "Our DFT code, r²SCAN single point with independent-particle optics (52 atoms, 24 k-points, 12-point k-mesh for the optics, 387 bands, k·p interpolation between the k-points): 76 s on 16 vCPUs (AMD EPYC).", "Our DFT code, r²SCAN single point with independent-particle optics (52 atoms, 24 k-points, 1 k-point for the optics, 138 empty bands): 36 s on 16 vCPUs (AMD EPYC).", "Together these used 3.0 vCPU-hours."]}}